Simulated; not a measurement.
{"formula": "Pb4Zr3TiO12", "space_group": "I4mm", "property": "dielectric response", "method": {"name": "r²SCAN perturbation theory, at 0 K", "program": "dft", "known_error": "In our tests of r²SCAN on salts of Pb or Bi, without spin–orbit coupling, no electronic permittivity under 10 was compared with a measurement."}, "notes": ["r²SCAN can greatly overstate the polar distortion of a salt of Pb or Bi, and the frequencies and the static permittivity may then be well off.", "The indices and the reflectance, at normal incidence, hold well below the gap and above the vibrations, and the polarisability is by Clausius and Mossotti's relation. A single permittivity is a mean over directions, and the single index and the reflectance follow from the mean electronic permittivity. The principal indices are listed lowest first, and the birefringence is their spread.", "Tensors have x along a and y in the plane of a and b, and a Born tensor is that of the atom at its site's listed position, with a row for each direction of the field. An element's sites are numbered in the structure's order.", "The listed frequencies are harmonic, at Γ and transverse, with each degenerate set given once, and a negative one is imaginary. Stability away from Γ wasn't calculated.", "The remaining notes are on the crystal's structure and ground state.", "The gap in r²SCAN is typically 20 to 30% too narrow, by our tests.", "With spin–orbit coupling a gap in r²SCAN is usually too narrow, so it needn't be nearer the real one than the gap without."], "structure": {"cell": {"a": 8.148, "c": 8.56}, "sites": [["Pb", "8c", 0.2385, 0.2385, 0], ["Zr", "2a", 0, 0, 0.2901], ["Zr", "4b", 0, 0.5, 0.2836], ["Ti", "2a", 0, 0, 0.774], ["O", "2a", 0, 0, 0.0598], ["O", "2a", 0, 0, 0.57], ["O", "4b", 0, 0.5, 0.0535], ["O", "8d", 0.2405, 0, 0.8204], ["O", "8d", 0.2511, 0, 0.3276]], "relaxed_in": "r²SCAN", "starting_structure": "an ordered model of a disordered alloy, made by putting other elements into a structure from the Materials Project or the Crystallography Open Database and relaxing it with the learned potential PET-OMat"}, "values": {"static_permittivity": null, "electronic_permittivity": 5.67, "ionic_permittivity": null, "refractive_index": 2.38, "principal_refractive_indices": [2.34, 2.401, 2.401], "birefringence": 0.061, "reflectance_below_the_gap": 0.167, "electronic_polarisability_Å3_per_formula_unit": 41.3, "static_permittivity_tensor": null, "electronic_permittivity_tensor": [[5.76, 0, 0], [0, 5.76, 0], [0, 0, 5.47]], "born_charges_e": [{"site": "Pb", "mean": 3.49, "tensor": [[3.79, 0.04, 0.02], [0.04, 3.79, 0.02], [0.05, 0.05, 2.89]]}, {"site": "Zr1", "mean": 5.75, "tensor": [[5.75, 0, 0], [0, 5.75, 0], [0, 0, 5.76]]}, {"site": "Zr2", "mean": 5.69, "tensor": [[5.64, 0, 0], [0, 5.59, 0], [0, 0, 5.84]]}, {"site": "Ti", "mean": 5.14, "tensor": [[5.18, 0, 0], [0, 5.18, 0], [0, 0, 5.05]]}, {"site": "O1", "mean": -2.94, "tensor": [[-2.41, 0, 0], [0, -2.41, 0], [0, 0, -4.0]]}, {"site": "O2", "mean": -2.69, "tensor": [[-1.69, 0, 0], [0, -1.69, 0], [0, 0, -4.67]]}, {"site": "O3", "mean": -3.02, "tensor": [[-2.13, 0, 0], [0, -2.47, 0], [0, 0, -4.46]]}, {"site": "O4", "mean": -3.02, "tensor": [[-4.38, 0, -0.01], [0, -2.63, 0], [-0.1, 0, -2.04]]}, {"site": "O5", "mean": -3.12, "tensor": [[-4.54, 0, -0.09], [0, -2.74, 0], [-0.01, 0, -2.08]]}], "infrared_active_frequencies_cm-1": [-60, -16, 53, 54, 72, 144, 148, 168, 190, 194, 205, 219, 252, 254, 280, 281, 329, 343, 371, 408, 471, 539, 555, 565, 636, 772, 820], "permittivity_that_each_adds": null, "other_optical_frequencies_cm-1": [-16, 38, 58, 58, 78, 215, 276, 276, 293, 305, 431, 499, 602, 775], "highest_polar_longitudinal_frequency_cm-1": 835}, "ground_state": {"method": "r²SCAN", "program": "dft", "energy_above_hull_meV_per_atom": 40, "magnetic_order": "none"}, "notes_on_the_results": {"notes": ["The static permittivity is too unsure to count as a result. A vibration at Γ is imaginary, at 60i cm⁻¹, so in r²SCAN the crystal would distort, unless zero-point motion or heat holds it. The ions' response holds only at a minimum. Moving the atoms along the vibration at 60i cm⁻¹ would lower the space group to Cm, or further, depending on how its components are combined. From the electrons and the real vibrations alone, the static permittivity would be 34.9 in the plane of a and b and 21.8 along c, with a mean of 30.5.", "The lowest optical vibration's kinetic energy is 68% O and 26% Pb, and the highest one's 90% O.", "By site, the lowest vibration's kinetic energy is 30% O5, 26% Pb, 19% O1 and 10% O3.", "The remaining notes are on the crystal's structure and ground state.", "Another structure of this formula, one from the Materials Project in space group Pm, lies 9 meV per atom below the crystal."]}, "run_times": {"this_property": ["r²SCAN DFPT Γ-point phonons, permittivity and Born charges with their ground state (20 atoms, 4×4×4 k-mesh, 4×4×4 k-mesh for the density and further k-points of its own for the field's response): 80 s on 16 vCPUs (AMD EPYC)."]}}